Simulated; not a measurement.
{"formula": "Ba5Ru2O10", "space_group": "P6_3/mmc", "property": "thermal expansion", "method": {"name": "harmonic phonons by finite displacements in r²SCAN", "program": "Our DFT code for the forces and phonopy 4.13 for the interpolation, with our own scripts for the force constants and sums", "known_error": "In our tests of r²SCAN, 11 of 136 crystals with a measured structure had an imaginary mode, and in 7 crystals whose lowest mode was at 20i to 73i cm⁻¹, VASP's lay within 9 cm⁻¹ of it."}, "notes": ["Its magnetic state has less symmetry than its space group, as has any distortion that comes with it, which can split modes, and where it makes two kinds of one named point, the softer is listed.", "The remaining notes are on the crystal's structure and ground state.", "A real form can lie above another if it is made at high pressure or temperature. DFT can also misrank two forms, as r²SCAN puts rutile above anatase, and hcp Co above bcc.", "r²SCAN can choose the wrong magnetic order, or give one to a crystal that really has none."], "caution": "Some of these results are doubtful; see the notes after them.", "structure": {"cell": {"a": 5.969, "c": 17.891}, "sites": [["Ba", "2c", "1/3", "2/3", 0.25], ["Ba", "4e", 0, 0, 0.1355], ["Ba", "4f", "1/3", "2/3", 0.0155], ["Ru", "4f", "1/3", "2/3", 0.6733], ["O", "2a", 0, 0, 0], ["O", "6h", 0.813, 0.626, 0.25], ["O", "12k", 0.4878, 0.9756, 0.6165]], "relaxed_in": "r²SCAN", "starting_structure": "a measured one from the Crystallography Open Database"}, "values": {"mean_linear_expansion_at_300_K_1e-6_per_K": null}, "ground_state": {"method": "r²SCAN", "program": "our DFT code", "energy_above_hull_meV_per_atom": 9, "magnetic_order": "antiferromagnetic"}, "notes_on_the_results": {"notes": ["No expansion was calculated, since the quasi-harmonic approximation needs every phonon to be real.", "There are imaginary modes at 6 of the 6 wavevectors that were calculated. The lowest calculated mode is 112i cm⁻¹ at M. It has 84% of its kinetic energy on O and 15% on Ba, and moves the atoms mostly perpendicular to c. O moves furthest. So the crystal would distort at 0 K, unless zero-point motion prevents it. Heat can make such a structure stable, which harmonic phonons can't show.", "The remaining notes are on the crystal's structure and ground state.", "The crystal lies 9 meV per atom above another structure of this formula, one built by analogy with a form of Ba₅Nb₂O₁₀, in space group C222_1.", "Without a U, the gap in r²SCAN of a compound with moments on an open d shell can be several times too narrow.", "The ground state leaves out spin–orbit coupling, which is strong on Ru, and can change or remove the moments, and with them the order and any gap."]}, "run_times": {"this_property": ["Our DFT code, r²SCAN single point, 141 runs (spin-polarised): from 63 s to 6.4 min (both of those: 68 atoms, 32 k-points) on 16 vCPUs, summing to 6.6 h.", "Our DFT code, PBEsol+U single point, 3 runs (68 atoms, spin-polarised): from 18 s (12 k-points) to 47 s (48 k-points) on 16 vCPUs (AMD EPYC), summing to 1.9 min.", "Our DFT code, PBEsol+U relaxation, 2 runs (68 atoms, spin-polarised): 35 s (24 k-points, 2 steps) and 39 s (12 k-points, 7 steps) on 16 vCPUs (AMD EPYC).", "Our DFT code, PBEsol+U single point with band energies, 2 runs (68 atoms, 48 k-points, spin-polarised): 55 s (bands at 15 k-points) and 2.0 min (bands at 45 k-points) on 16 vCPUs (AMD EPYC).", "Our DFT code, PBEsol+U DFPT permittivity and Born charges with their ground state (68 atoms, 30 k-points, 48-point k-mesh for the field's response in a reduced basis, spin-polarised): 57 min on 32 vCPUs (Intel Xeon).", "phonopy, phonon spectrum and thermal properties from given force constants (34 atoms): 6 s on 4 vCPUs (AMD EPYC).", "phonopy, phonon density of states from given force constants (34 atoms): 3 s on 4 vCPUs (AMD EPYC).", "Together these used 137 vCPU-hours."]}}